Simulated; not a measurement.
{"formula": "RbGaZrBr6", "space_group": "P-31c", "property": "relaxed structure and formation energy", "method": {"name": "r²SCAN+rVV10", "program": "dft"}, "notes": ["A learned potential took the relaxation's first steps, and DFT finished it. No distortion of lower symmetry was looked for, except any that an order of spins or orbitals brings, so the crystal may be unstable against one.", "The hull is built from a list of measured and predicted phases of these elements, in the same method. Most of those were relaxed by a learned potential and then loosely by DFT, which in a few left the potential's cell as it was.", "In our tests the cohesive energies of 22 transition metals missed by 0.4 eV per atom on average, and a compound carries its elements' errors in proportion.", "Our list of phases has no other structure of this formula, so none was compared.", "The gap of a halide in r²SCAN+rVV10 is typically 25 to 35% too narrow, by our tests."], "structure": {"cell": {"a": 7.534, "c": 13.378}, "sites": [["Rb", "2b", 0, 0, 0], ["Ga", "2c", "1/3", "2/3", 0.25], ["Zr", "2d", "2/3", "1/3", 0.25], ["Br", "12i", 0.039, 0.3915, 0.6359]], "relaxed_in": "r²SCAN+rVV10", "before_relaxation": {"source": "a calculated one from the Alexandria database", "space_group": "P-31c", "cell": {"a": 7.625, "c": 14.49}, "sites": [["Rb", "2b", 0, 0, 0], ["Ga", "2c", "1/3", "2/3", 0.25], ["Zr", "2d", "2/3", "1/3", 0.25], ["Br", "12i", 0.0419, 0.3891, 0.644]]}}, "values": {"formation_energy_eV_per_atom": -1.441, "energy_above_hull_meV_per_atom": 70, "cohesive_energy_eV_per_atom": 3.52, "band_gap_eV": 2.35, "gap_is_direct": false, "least_direct_gap_eV": 2.37, "density_g_per_cm3": 3.67, "volume_Å3_per_atom": 36.54, "magnetic_order": "none", "dimensions_of_bonding": 3, "is_polar": false, "nearest_neighbours_Å": {"Zr–Br": 2.64, "Ga–Br": 3.03, "Rb–Br": 3.35}, "neighbours": {"Rb": "6 Br at 3.35 Å [RbBr₆ octahedron, angles 87 to 93°]", "Ga": "6 Br at 3.03 Å [GaBr₆ octahedron, angles 73 to 97°]", "Zr": "6 Br at 2.64 Å [ZrBr₆ octahedron, angles 86 to 94°]", "Br": "1 Zr at 2.64 Å, 1 Ga at 3.03 Å and 1 Rb at 3.35 Å"}, "lowest_mixture_of_other_formulas": [{"formula": "ZrBr4", "space_group": "P2/c", "share_of_atoms": 0.37, "formation_energy_eV_per_atom": -1.582, "structure_is_by_analogy": true}, {"formula": "Rb2ZrBr6", "space_group": "Fm-3m", "share_of_atoms": 0.333, "formation_energy_eV_per_atom": -1.861, "structure_is_by_analogy": true}, {"formula": "RbGaBr4", "space_group": "P2_1/c", "share_of_atoms": 0.222, "formation_energy_eV_per_atom": -1.372, "structure_is_by_analogy": true}, {"formula": "Ga", "share_of_atoms": 0.074}], "energy_above_that_mixture_meV_per_atom": 70}, "notes_on_the_results": {"notes": ["Through its 6 Br, Ga shares edges with 3 Zr. Through its 6 Br, Zr shares edges with 3 Ga. That count leaves out Rb.", "The formation energy is relative to bcc Rb, α-Ga, ω-Zr (lower in r²SCAN+rVV10 than its usual form) and solid Br₂.", "No moments survive from a start with parallel spins.", "The band gap is indirect, from a point near k = (0.61, −0.28, 0.11) to a point near k = (0.33, −0.17, 0.11). At their nearest, the two edges' k-points lie 0.23 Å⁻¹ apart. The least direct gap lies at a point near k = (0.42, −0.21, 0.16). Here k is in the reciprocal axes of the conventional cell."], "on_the_method": {"known_error": "On compounds with a large volume per atom in our tests, it missed measured formation enthalpies by 0.06 eV per atom and volumes by 1.7% on average. Its competing phases and elements may have used any of our builds. Put on one zero, their energies agreed within 0.13 meV per atom in nine of ten, but about one magnetic run in fifty ended in another state."}}, "run_times": {"relaxation_and_ground_state": ["The learned potential PET-MAD, first guess at the structure, which DFT may not use (18 atoms): 12 s on 4 vCPUs (AMD EPYC).", "r²SCAN+rVV10 single point (18 atoms, 18 k-points, spin-polarised): 38 s on 4 vCPUs (Intel Xeon).", "r²SCAN+rVV10 relaxation, 3 runs (18 atoms): from 4 s (18 k-points, 2 steps) to 12 s (18 k-points, 8 steps) on 16 vCPUs, summing to 24 s.", "r²SCAN+rVV10 single point with band energies, 3 runs (18 atoms, 18 k-points): from 7 s (bands at 30 k-points) to 9 s (bands at 12 k-points) on 16 vCPUs, summing to 25 s.", "Together these used 16 vCPU-minutes."]}}